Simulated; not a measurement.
{"formula": "NiAu5Zn4", "space_group": "P4/mmm", "property": "electric field gradients and quadrupole couplings", "method": {"name": "r²SCAN", "program": "our DFT code", "known_error": "These runs use's own PAW data, which differ from the ground state's."}, "notes": ["The gradients are for atoms at rest. Vzz is the tensor's principal value of largest size. A coupling is the size of eQVzz/h, for the isotope's tabulated quadrupole moment Q (Stone, IAEA, INDC(NDS)-0833, 2021). A site's number counts its element's sites in the structure's order.", "Spin–orbit coupling is left out, which can move the gradients at and beside Au. In our tests it moved some heavy elements' by next to nothing, and Bi's in Bi₂Se₃ by over half."], "caution": "Some of these results are doubtful; see the notes after them.", "values": {"sites": {"Ni": {"Vzz_1e21_V_per_m2": 1.33, "asymmetry": 0.0, "isotope": "61Ni", "quadrupole_coupling_size_MHz": 5.2, "highest_NQR_line_MHz": 2.6}, "Au1": {"Vzz_1e21_V_per_m2": 3.83, "asymmetry": 0.0, "Vzz_axis": "along c", "isotope": "197Au", "quadrupole_coupling_size_MHz": 50.7, "highest_NQR_line_MHz": 25.4}, "Au2": {"Vzz_1e21_V_per_m2": 2.59, "asymmetry": 0.0, "Vzz_axis": "along c", "isotope": "197Au", "quadrupole_coupling_size_MHz": 34.2, "highest_NQR_line_MHz": 17.1}, "Au3": {"Vzz_1e21_V_per_m2": 2.28, "asymmetry": 0.0, "Vzz_axis": "along c", "isotope": "197Au", "quadrupole_coupling_size_MHz": 30.1, "highest_NQR_line_MHz": 15.1}, "Zn1": {"Vzz_1e21_V_per_m2": -0.51, "asymmetry": 0.0, "isotope": "67Zn", "quadrupole_coupling_size_MHz": 1.51, "highest_NQR_line_MHz": 0.454}, "Zn2": {"Vzz_1e21_V_per_m2": null}}}, "structure": {"cell": {"a": 3.089, "c": 15.963}, "sites": [["Ni", "1a", 0, 0, 0], ["Au", "1d", 0.5, 0.5, 0.5], ["Au", "2h", 0.5, 0.5, 0.094], ["Au", "2h", 0.5, 0.5, 0.2956], ["Zn", "2g", 0, 0, 0.1909], ["Zn", "2g", 0, 0, 0.398]], "relaxed_in": "r²SCAN", "starting_structure": "a calculated one from the Alexandria database"}, "ground_state": {"method": "r²SCAN", "program": "our DFT code", "energy_above_hull_meV_per_atom": 47, "magnetic_order": "none"}, "notes_on_the_results": {"notes": ["In 10²¹ V/m², Vzz comes out as +0.04 (asymmetry 0.00) at Zn2. That isn't given as a value, since it changes much with the k-points.", "At Au2, a coarser mesh of k-points changes the gradient by 6%.", "At Au3, a coarser mesh of k-points changes the gradient by 6%.", "By Löwdin's projections in our DFT code, Au1's d orbitals hold 9.79 electrons, and dxy + dx²−y² − (dxz + dyz)/2 − dz² is 0.00, with z along the axis of Vzz; Au2's d orbitals hold 9.75 electrons, and dxy + dx²−y² − (dxz + dyz)/2 − dz² is 0.00, with z along the axis of Vzz; Au3's d orbitals hold 9.79 electrons, and dxy + dx²−y² − (dxz + dyz)/2 − dz² is 0.00, with z along the axis of Vzz. These counts move charge from anions to cations, so they compare only between sites with like neighbours, and to about 0.03 electron. A positive imbalance makes Vzz more positive, but uneven p orbitals, which aren't counted, often outweigh it.", "The gradient at Au1, Au2 and Au3 is less sure than the known error says. Those of linear gold(I) were 11 to 38% too small, and those of square-planar gold(III) up to 1.9 mm/s off, most of all where the measured one is near zero.", "The gradient at Ni is less sure than the known error says. In our repeats of gradients over 0.3 × 10²¹ V/m² that passed our other checks, our DFT code's and VASP's sizes differed by over a quarter at 17 of 48 sites of Ni, against 4% of the sites of most other elements.", "At Ni and Zn1, a coarser mesh of k-points may change the gradient by up to a quarter, or by 0.04 × 10²¹ V/m² where it is small."]}, "run_times": {"this_property": ["Our DFT code, r²SCAN single point with electric field gradients (10 atoms, 2,646 k-points): 2.0 min on 4 vCPUs (Intel Xeon).", "Our DFT code, r²SCAN single point with electric field gradients on a coarser k-mesh as a check (10 atoms, 1,350 k-points): 30 s on 4 vCPUs (Intel Xeon).", "Our DFT code, r²SCAN single point (10 atoms, 576 k-points): 30 s on 4 vCPUs (AMD EPYC).", "Together these used 12 vCPU-minutes."]}}